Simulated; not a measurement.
{"formula": "Na3Cr3TiO8", "space_group": "R-3m", "property": "band gap", "method": {"name": "HSE06, without phonons or spin–orbit coupling", "program": "dft", "known_error": "In our tests on 44 magnetic insulators of 3d metals, HSE06 missed the measured gap, mostly an edge of absorption, by 0.7 eV on average, and was usually too wide."}, "notes": ["Whether the gap is direct is judged in the zone of the magnetic cell, which is twice as large as the crystal's primitive cell and folds its bands.", "Excitations within a partly filled d shell can absorb light far below this gap.", "The remaining notes are on the crystal's structure and ground state.", "r²SCAN+U can choose the wrong magnetic order, or give one to a crystal that really has none."], "caution": "The crystal's structure or ground state is in some doubt; see the notes after the results.", "structure": {"cell": {"a": 5.914, "c": 16.247}, "sites": [["Na", "9d", 0.5, 0, 0.5], ["Cr", "9e", 0.5, 0, 0], ["Ti", "3a", 0, 0, 0], ["O", "6c", 0, 0, 0.2682], ["O", "18h", 0.1629, 0.8371, 0.0639]], "relaxed_in": "r²SCAN+U (U = 1 eV on Cr and 1.4 eV on Ti)", "starting_structure": "a calculated one, made by putting other elements into a structure from the Materials Project or the Crystallography Open Database and relaxing it with the learned potential PET-OMat"}, "values": {"band_gap_eV": 4.04, "gap_type": "indirect", "least_direct_gap_eV": 4.15, "sizes_of_the_largest_moments_within_atomic_spheres_μB": {"Cr": 2.47}}, "ground_state": {"method": "r²SCAN+U", "program": "dft", "energy_above_hull_meV_per_atom": 12, "band_gap_eV": 2.69, "magnetic_order": "antiferromagnetic"}, "notes_on_the_results": {"notes": ["The remaining notes are on the crystal's structure and ground state.", "In its magnetic order, a distortion shifts atoms by up to 0.02 Å, which is averaged out in the structure that is given."]}, "run_times": {"this_property": ["HSE06 single point with band energies (30 atoms, 24 k-points, bands at 6 k-points, spin-polarised): 74 s on 16 vCPUs (AMD EPYC)."]}}